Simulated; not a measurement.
{"formula": "Ca2CuAl", "space_group": "Amm2", "property": "electric field gradients and quadrupole couplings", "method": {"name": "r²SCAN", "program": "dft", "known_error": "In our tests on 74 crystals, 83 quadrupole couplings of various elements lay typically 10% from the measured ones, and within 25% four times in five, though small ones can be far off."}, "notes": ["The gradients are for atoms at rest. Vzz is the tensor's principal value of largest size. A coupling is the size of eQVzz/h, for the isotope's tabulated quadrupole moment Q (Stone, IAEA, INDC(NDS)-0833, 2021). A site's number counts its element's sites in the structure's order."], "caution": "Some of these results are doubtful; see the notes after them.", "structure": {"cell": {"a": 4.294, "b": 4.639, "c": 10.598}, "sites": [["Ca", "2a", 0, 0, 0], ["Ca", "2b", 0.5, 0, 0.2898], ["Cu", "2a", 0, 0, 0.6991], ["Al", "2b", 0.5, 0, 0.5946]], "relaxed_in": "r²SCAN", "starting_structure": "a calculated one from the Alexandria database"}, "values": {"sites": {"Ca1": {"Vzz_1e21_V_per_m2": 1.11, "asymmetry": 0.83, "isotope": "43Ca", "quadrupole_coupling_size_MHz": 1.09, "highest_NQR_line_MHz": 0.217}, "Ca2": {"Vzz_1e21_V_per_m2": 1.05, "asymmetry": 0.99, "isotope": "43Ca", "quadrupole_coupling_size_MHz": 1.04, "highest_NQR_line_MHz": 0.199}, "Cu": {"Vzz_1e21_V_per_m2": -2.72, "asymmetry": 0.83, "Vzz_axis": "along a", "isotope": "63Cu", "quadrupole_coupling_size_MHz": 14.5, "highest_NQR_line_MHz": 8.01}, "Al": {"Vzz_1e21_V_per_m2": -0.89, "asymmetry": 0.08, "isotope": "27Al", "quadrupole_coupling_size_MHz": 3.14, "highest_NQR_line_MHz": 0.941}}}, "ground_state": {"method": "r²SCAN", "program": "dft", "energy_above_hull_meV_per_atom": 79, "magnetic_order": "none"}, "notes_on_the_results": {"notes": ["At Cu, a coarser mesh of k-points changes the gradient by 7%.", "By Löwdin's projections, Cu's d orbitals hold 9.76 electrons, and dxy + dx²−y² − (dxz + dyz)/2 − dz² is +0.05, with z along the axis of Vzz. These counts move charge from anions to cations, so they compare only between sites with like neighbours, and to about 0.03 electron. A positive imbalance makes Vzz more positive, but uneven p orbitals, which aren't counted, often outweigh it.", "At Ca1, Ca2 and Al, a coarser mesh of k-points may change the gradient by up to a quarter, or by 0.04 × 10²¹ V/m² where it is small.", "Where the asymmetry is near 1, Vzz's sign and axis say little."]}, "run_times": {"this_property": ["r²SCAN single point with electric field gradients, 2 runs (4 atoms): 35 s (3,840 k-points) and 62 s (9,438 k-points) on 16 vCPUs (Intel Xeon).", "r²SCAN single point (4 atoms, 2,048 k-points): 74 s on 4 vCPUs (Intel Xeon).", "Together these used 31 vCPU-minutes."]}}